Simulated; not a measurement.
{"formula": "YNiSb", "space_group": "P6_3/mmc", "property": "band gap", "method": {"name": "HSE06, without phonons or spin–orbit coupling, but for the values that name the coupling", "program": "dft", "known_error": "In our tests HSE06 closed several narrow gaps, of up to 0.3 eV, and an optical one of 0.75 eV. A zero can also be false where the real crystal has a lower symmetry."}, "values": {"band_gap_eV": 0.0, "band_gap_with_spin_orbit_eV": 0.0}, "structure": {"cell": {"a": 4.293, "c": 7.922}, "sites": [["Y", "2a", 0, 0, 0], ["Ni", "2c", "1/3", "2/3", 0.25], ["Sb", "2d", "1/3", "2/3", 0.75]], "relaxed_in": "r²SCAN", "starting_structure": "a calculated one from the Open Quantum Materials Database"}, "ground_state": {"method": "r²SCAN", "program": "dft", "energy_above_hull_meV_per_atom": 91, "band_gap_eV": 0.0, "band_gap_with_spin_orbit_eV": 0.0, "magnetic_order": "none"}, "notes_on_the_results": {"notes": ["When HSE06 is made self-consistent with spin–orbit coupling, there is still no gap.", "The remaining notes are on the crystal's structure and ground state.", "The crystal lies 91 meV per atom above another structure of this formula, a measured one (COD 1523479) in space group F-43m."]}, "run_times": {"this_property": ["HSE06 single point with band energies (6 atoms, 196 k-points, bands at 6 k-points): 34 s on 16 vCPUs (Intel Xeon).", "r²SCAN+SOC single point with band energies (6 atoms, 320 k-points, with a search for the band edges over many further k-points): 11 s on 16 vCPUs (Intel Xeon).", "HSE06+SOC single point with band energies (6 atoms, 196 k-points, bands at 2 k-points): 4.2 min on 16 vCPUs (Intel Xeon).", "Together these used 79 vCPU-minutes."]}}